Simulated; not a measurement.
{"material": "amorphous Zr₅₄La₄₆ oxide", "family": "amorphous high-κ oxides", "design": {"base": "Zr", "second": "La", "second_percent": 46, "third": null, "third_percent": 0, "fourth": null, "fourth_percent": 0, "nitrogen": 0}, "nominal_atomic_percent": {"La": 16.61, "O": 63.9, "Zr": 19.49}, "method": "One cell of this glass, which learned potentials quenched from the melt and DFT then relaxed. One cell's values scatter about the glass's. Springs kept the hot anions from pairing. So fast a quench leaves more disorder than a real glass has, and the composition may really crystallise or unmix. VASP then calculated the cells in r²SCAN+rVV10 at one k-point, without spin. A cell counts as relaxed if no force is over 0.15 eV/Å. A learned potential proposes how the ions follow a strain or a field, and directions in which it slides are pinned. That can leave one cell's modulus a fifth too high. The moduli are Voigt's averages, an upper bound. Neighbours are counted within 1.32 times the cation's usual distance to its three nearest anions, and their means are over the cations. The mean bond length averages each kind of bond's median. The formation energy is from the elements' crystals and molecules, whose runs had their own cutoff and k-meshes, with no correction. The electrons' responses are plain r²SCAN's. The spectrum is of independent electrons on a finer mesh, with the empty bands raised by HSE06's shift. Tauc's line is fitted where α is 30,000 to 200,000 per cm, and no gap is given where it ends well below the cells' lowest transitions. The index is at 633 nm, from ε∞ in a finite field, with that spectrum's dispersion.", "check_against_measurements": {"summary": "Against measurements on dense films and bulk glasses of oxides and oxynitrides, this method's mean error, and its root-mean-square error in a change, were: density 1% low and 5% (45 cases); Young's modulus 18% low and 21% (29 cases); index 1% high and 3% (34 cases); dielectric constant κ 3% low and 37% (76 cases); Tauc gap 13% low and 23% (31 cases, and 1 with no value). Over amorphous materials of all sorts, they were 1% high and 2% for 50 bond lengths, and 1% high and 13% for 53 coordination numbers. No formation energy or thermal conductivity was compared.", "properties": {"density": {"bar": "met", "least_change_taken_as_resolved": "12%"}, "Young's modulus": {"bar": "missed, with an error in a change of 21% (23% among films), against a bar of 11% and 64% for predicting no change", "least_change_taken_as_resolved": "26%"}, "refractive index": {"bar": "missed, with an error in a change of 4.1% among films, against a bar of 3.5% and 19% for predicting no change", "least_change_taken_as_resolved": "7%"}, "dielectric constant κ": {"bar": "missed, with an error in a change of 37% (45% among films), against a bar of 15% and 90% for predicting no change", "least_change_taken_as_resolved": "57%"}, "Tauc gap": {"bar": "missed, with an error in a change of 23%, against a bar of 9% and 39% for predicting no change", "least_change_taken_as_resolved": "26%"}, "mean bond length": {"bar": "missed, with an error in a change of 2.7% among films, against a bar of 2% and 22% for predicting no change", "least_change_taken_as_resolved": "4%"}, "mean coordination number": {"bar": "missed, with an error in a change of 13% (15% among films), against a bar of 10% and 69% for predicting no change", "least_change_taken_as_resolved": "17%"}}}, "known_limit": "In the comparison with measurements, five of nine films with much La or Zr had a calculated κ of 1.6 to 1.8 times the measured one, though two of LaLuO₃ had a third too little. So a rise in κ that comes from adding either may not be real.", "atoms_in_the_cell": {"La": 16, "O": 62, "Zr": 19}, "density_g_per_cm3": 5.871, "youngs_modulus_gpa": 98.401, "mean_coordination": 6.686, "mean_bond_length_angstrom": 2.31, "formation_energy_ev_per_atom": -3.714, "static_dielectric_constant": 25.771, "refractive_index": 2.124, "tauc_gap_ev": 5.219, "bulk_modulus_gpa": 87.859, "shear_modulus_gpa": 37.462, "electronic_dielectric_constant": 4.366, "hse06_gap_between_levels_at_gamma_ev": 5.18, "failures": [], "structure_from_the_learned_potential": {"cubic_cell_side_angstrom": 11.193, "positions_angstrom": {"La": [[1.246, 3.664, 11.075], [1.163, 1.778, 3.523], [9.952, 7.512, 6.371], [3.541, 4.255, 5.931], [4.792, 4.207, 10.122], [7.979, 9.718, 9.227], [6.864, 1.97, 7.664], [4.331, 0.693, 5.535], [1.528, 10.532, 0.409], [10.514, 3.528, 6.208], [6.858, 5.159, 6.0], [2.135, 1.648, 8.218], [2.601, 8.569, 6.679], [4.551, 7.639, 3.685], [7.367, 2.343, 3.938], [4.581, 1.107, 1.055]], "O": [[8.974, 1.025, 10.83], [9.983, 9.063, 8.173], [1.258, 4.894, 6.5], [10.898, 4.511, 3.971], [10.344, 9.709, 10.813], [0.261, 2.882, 1.835], [8.323, 3.451, 2.068], [8.899, 6.153, 1.736], [4.214, 8.778, 8.489], [8.787, 0.453, 7.959], [6.166, 10.712, 7.463], [2.973, 10.816, 7.286], [6.088, 7.418, 10.278], [7.146, 8.088, 7.762], [3.383, 6.378, 7.679], [1.366, 8.548, 2.189], [9.321, 5.443, 7.41], [5.438, 7.291, 6.159], [9.094, 9.389, 2.843], [8.54, 2.942, 9.101], [2.755, 3.801, 8.76], [11.184, 1.091, 7.423], [5.558, 2.828, 5.782], [10.049, 1.235, 4.903], [2.487, 2.122, 5.728], [11.051, 10.971, 2.182], [8.22, 3.203, 5.98], [8.981, 6.96, 10.117], [11.025, 3.505, 8.652], [2.541, 4.081, 3.721], [6.135, 2.328, 10.823], [0.764, 7.445, 7.835], [0.3, 9.754, 5.367], [3.212, 0.326, 10.245], [6.839, 8.526, 4.133], [8.597, 9.565, 5.861], [0.681, 5.682, 1.595], [9.941, 3.895, 11.191], [5.374, 10.205, 2.164], [2.753, 5.739, 10.505], [3.769, 8.419, 0.825], [5.17, 5.267, 4.143], [6.658, 0.158, 4.712], [4.495, 9.536, 5.246], [7.911, 0.717, 2.166], [3.166, 6.156, 2.329], [5.811, 5.097, 8.104], [4.618, 1.575, 8.125], [7.538, 4.683, 10.451], [5.256, 2.538, 2.849], [5.752, 10.453, 10.369], [2.587, 0.613, 2.205], [8.351, 6.39, 4.868], [3.484, 3.302, 0.785], [10.533, 7.414, 3.879], [2.42, 7.059, 4.759], [5.657, 5.142, 1.021], [7.752, 9.562, 0.554], [0.126, 5.862, 9.791], [0.629, 1.36, 10.26], [6.618, 7.567, 1.858], [1.42, 8.37, 10.511]], "Zr": [[8.438, 7.422, 3.227], [10.134, 4.422, 2.056], [1.423, 5.766, 3.579], [6.506, 9.175, 6.097], [5.648, 8.937, 0.499], [4.471, 10.778, 8.808], [9.321, 10.738, 1.032], [7.369, 6.352, 0.313], [1.677, 5.579, 8.373], [2.243, 7.083, 0.688], [9.456, 4.934, 9.368], [4.407, 4.351, 2.414], [10.148, 1.631, 9.149], [10.856, 7.967, 9.643], [7.987, 2.794, 0.124], [10.01, 11.026, 6.268], [7.099, 10.306, 3.105], [0.012, 9.255, 3.396], [5.326, 7.111, 8.235]]}}, "structure_relaxed_by_dft": {"cubic_cell_side_angstrom": 11.185, "positions_angstrom": {"La": [[1.24, 3.648, 11.09], [1.155, 1.768, 3.533], [9.963, 7.481, 6.348], [3.542, 4.269, 5.975], [4.78, 4.217, 10.112], [7.974, 9.71, 9.22], [6.864, 1.966, 7.67], [4.301, 0.707, 5.48], [1.525, 10.524, 0.42], [10.522, 3.491, 6.216], [6.871, 5.153, 6.0], [2.136, 1.646, 8.219], [2.588, 8.573, 6.666], [4.551, 7.636, 3.678], [7.355, 2.335, 3.942], [4.589, 1.105, 1.049]], "O": [[8.959, 1.033, 10.828], [10.007, 9.106, 8.126], [1.225, 4.938, 6.466], [10.886, 4.486, 3.978], [10.318, 9.721, 10.771], [0.263, 2.885, 1.847], [8.309, 3.454, 2.072], [8.891, 6.149, 1.727], [4.218, 8.781, 8.474], [8.786, 0.457, 7.972], [6.187, 10.705, 7.482], [2.981, 10.828, 7.278], [6.06, 7.397, 10.256], [7.149, 8.069, 7.739], [3.364, 6.393, 7.667], [1.337, 8.52, 2.176], [9.322, 5.437, 7.41], [5.422, 7.289, 6.142], [9.091, 9.384, 2.83], [8.552, 2.954, 9.087], [2.796, 3.82, 8.641], [11.174, 1.108, 7.437], [5.547, 2.811, 5.781], [10.1, 1.193, 4.919], [2.46, 2.137, 5.743], [11.044, 10.957, 2.175], [8.219, 3.19, 5.969], [8.973, 6.986, 10.101], [11.059, 3.523, 8.671], [2.558, 4.074, 3.736], [6.128, 2.329, 10.789], [0.758, 7.448, 7.828], [0.327, 9.712, 5.382], [3.214, 0.319, 10.25], [6.837, 8.517, 4.127], [8.591, 9.559, 5.837], [0.678, 5.679, 1.609], [9.934, 3.887, 0.008], [5.369, 10.188, 2.156], [2.732, 5.708, 10.484], [3.753, 8.393, 0.84], [5.198, 5.262, 4.133], [6.647, 0.157, 4.709], [4.494, 9.539, 5.239], [7.893, 0.713, 2.153], [3.162, 6.141, 2.328], [5.773, 5.088, 8.075], [4.628, 1.581, 8.147], [7.543, 4.687, 10.437], [5.242, 2.516, 2.858], [5.748, 10.45, 10.37], [2.605, 0.59, 2.254], [8.34, 6.378, 4.857], [3.481, 3.294, 0.784], [10.513, 7.413, 3.881], [2.408, 7.076, 4.755], [5.66, 5.135, 1.028], [7.743, 9.547, 0.541], [0.126, 5.879, 9.805], [0.635, 1.356, 10.271], [6.612, 7.571, 1.847], [1.414, 8.374, 10.511]], "Zr": [[8.437, 7.418, 3.218], [10.12, 4.43, 2.065], [1.428, 5.748, 3.601], [6.498, 9.178, 6.092], [5.626, 8.921, 0.491], [4.476, 10.781, 8.801], [9.306, 10.731, 1.027], [7.36, 6.354, 0.308], [1.657, 5.578, 8.367], [2.22, 7.065, 0.688], [9.454, 4.948, 9.369], [4.406, 4.341, 2.424], [10.146, 1.635, 9.162], [10.844, 7.986, 9.622], [7.974, 2.801, 0.127], [10.032, 10.974, 6.304], [7.093, 10.292, 3.102], [0.015, 9.253, 3.4], [5.314, 7.109, 8.216]]}}, "run_times": ["melt and quench on the learned potential PET-MAD-S 1.6 (with VASP's single points, to correct its pressure), 6 runs (97 atoms): 7,122 to 10,322 s each on 4 vCPUs (AMD EPYC).", "r²SCAN+rVV10 relaxation in VASP, 6 runs (97 atoms): 378 to 1,257 s each on 16 vCPUs (AMD EPYC, Intel Xeon).", "r²SCAN response to a field in VASP, 4 runs (97 atoms): 1,916 to 4,504 s each on 16 vCPUs (AMD EPYC, Intel Xeon).", "r²SCAN+rVV10 force constants in VASP, 4 runs (97 atoms): 685 to 1,933 s each on 16 vCPUs (AMD EPYC, Intel Xeon).", "r²SCAN+rVV10 elastic constants in VASP, 6 runs (97 atoms): 959 to 2,558 s each on 16 vCPUs (AMD EPYC, Intel Xeon).", "HSE06 levels in VASP, 4 runs (97 atoms): 338 to 555 s each on 16 vCPUs (AMD EPYC, Intel Xeon).", "r²SCAN optical spectrum in VASP, 4 runs (97 atoms): 772 to 1,890 s each on 16 vCPUs (AMD EPYC, Intel Xeon)."]}